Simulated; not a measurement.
{"formula": "Ho3Ga5O12", "space_group": "Ia-3d", "property": "elastic stiffness", "method": {"name": "r²SCAN, from the stresses under strains of about 1% with the atoms relaxed, at 0 K", "program": "our DFT code", "known_error": "In our tests of r²SCAN on semiconductors and insulators without moments, the bulk modulus was typically 6% from the measured one (167 crystals), and the shear modulus 4%, mostly too high (57)."}, "notes": ["The constants are the independent ones, in Voigt's notation.", "The first three moduli are a polycrystal's, as Hill's means of Reuss's and Voigt's bounds, and they give the sound speeds and the Debye temperature. The hydrostatic bulk modulus is a single crystal's, in the limit of zero pressure. The minimum conductivity is Cahill's estimate of what vibrations alone would carry in the same solid fully disordered, at high temperature, and isn't the crystal's.", "An elastically stable crystal can still have unstable vibrations.", "With 4f held in the core, any softening from those electrons' order or their response to a strain is left out. In our tests on 19 such crystals of trivalent lanthanides, eight of them elements, the bulk modulus was typically 4% from the measured one.", "The remaining notes are on the crystal's structure and ground state.", "Ho is calculated as trivalent, with its 4f electrons held in the core, so their moment and levels are left out. Its PAW file is pslibrary's, regenerated with an added f projector that was set by agreement with VASP.", "The gap in r²SCAN is usually too narrow, but the 4f levels that are left out, above all Pr's and Tb's, can really lie inside a wide gap, and make the real one narrower still."], "values": {"bulk_modulus_GPa": 181, "shear_modulus_GPa": 92.2, "young_modulus_GPa": 237, "poisson_ratio": 0.28, "elastically_stable": true, "elastic_constants_GPa": {"C11": 296, "C12": 124, "C44": 96.6}, "density_g_per_cm3": 7.51, "hydrostatic_bulk_modulus_GPa": 181, "bulk_modulus_bounds_GPa": [181, 181], "shear_modulus_bounds_GPa": [92.0, 92.4], "universal_anisotropy_index": 0.02, "bulk_over_shear_modulus": 1.97, "young_moduli_along_x_y_z_GPa": [223, 223, 223], "linear_compressibilities_along_x_y_z_per_TPa": [1.84, 1.84, 1.84], "longitudinal_sound_speed_km_per_s": 6.37, "transverse_sound_speed_km_per_s": 3.5, "mean_sound_speed_km_per_s": 3.9, "debye_temperature_K": 516, "minimum_lattice_thermal_conductivity_W_per_m_K": 1.5}, "structure": {"cell": {"a": 12.233}, "sites": [["Ho", "24c", 0.125, 0, 0.25], ["Ga", "16a", 0, 0, 0], ["Ga", "24d", 0.375, 0, 0.25], ["O", "96h", 0.0272, 0.0561, 0.6501]], "relaxed_in": "r²SCAN", "starting_structure": "a measured one from the Crystallography Open Database"}, "ground_state": {"method": "r²SCAN", "program": "our DFT code", "energy_above_hull_meV_per_atom": 0, "magnetic_order_without_4f_moments": "none"}, "run_times": {"this_property": ["Our DFT code, r²SCAN relaxation in a fixed cell for the elastic constants, 2 runs (80 atoms, 3×3×3 k-mesh, 4 steps): 5 s each on one H100 GPU."]}}